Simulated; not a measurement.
{"formula": "RbKAl2Sn2", "space_group": "P4mm", "property": "orbital make-up of the electronic states", "method": {"name": "r²SCAN, with Löwdin's projections of the states", "program": "our DFT code", "known_error": "In our tests on 61 crystals, our DFT code and VASP agreed within 0.05 eV on a centre and 1 point on a share nine times in ten, but another choice of orbitals often changes a share by 10 to 60% of itself, and typically moves a centre by 0.1 eV, or by 0.3 for an early metal's d and 0.7 for a metal's p."}, "notes": ["Our DFT code projects the states on free atoms' orbitals, made orthogonal by Löwdin's method, and our own script averages over energy, so counts and shares are approximate.", "A shell's centre is the mean energy of the middle 80% of its filled states, over all its element's atoms, and its marks are the means around their 10% and 90% points. Its count includes its share of the bonds, so a formally empty shell has one too.", "Energies are from the Fermi level, and states are counted down to −17 eV. A shell may have gaps between its marks, so its centre is a mean and needn't be a level. Weight in a distant band can pull a mark far out, and the centre too.", "Densities of states are of both spins, and are converged to about 5%, except beside narrow peaks and in dips. Those at the Fermi level are averaged over about 0.1 eV, so beside a steep edge they take in its tail.", "The empty d shells of Rb and K aren't projected on, though those of Ca, Sr and Ba are. So the other atoms' figures take in part of that weight, and can read up to about a fifth higher than they would beside one of those three.", "The rest of the states lies in shells that aren't named, such as most elements' outer s, or in no orbital, as between the atoms. Most metals' empty p shells aren't projected on, so their neighbours' counts and shares take in part of that weight.", "These states are calculated without spin–orbit coupling, which would split Rb 4p and Sn 5p."], "structure": {"cell": {"a": 4.616, "c": 8.834}, "sites": [["Rb", "1a", 0, 0, 0], ["K", "1b", 0.5, 0.5, 0.3131], ["Al", "2c", 0.5, 0, 0.6444], ["Sn", "1a", 0, 0, 0.4555], ["Sn", "1b", 0.5, 0.5, 0.8315]], "relaxed_in": "r²SCAN", "starting_structure": "a calculated one from the Open Quantum Materials Database"}, "values": {"filled_shells": {"Rb 4p": {"electrons_per_atom": 6.0, "centre_eV": -12.54, "lower_mark_eV": -12.6, "upper_mark_eV": -12.5}, "K 3p": {"electrons_per_atom": 6.0, "centre_eV": -15.4, "lower_mark_eV": -15.4, "upper_mark_eV": -15.4}, "Al 3p": {"electrons_per_atom": 1.9, "centre_eV": -3.69, "lower_mark_eV": -8.2, "upper_mark_eV": -1.0}, "Sn 5s": {"electrons_per_atom": 1.4, "centre_eV": -6.92, "lower_mark_eV": -9.1, "upper_mark_eV": -3.1}, "Sn 5p": {"electrons_per_atom": 3.2, "centre_eV": -2.15, "lower_mark_eV": -5.2, "upper_mark_eV": -0.6}}, "states_at_the_fermi_level_per_eV_per_atom": 0.18, "mean_states_per_eV_per_atom_in_ranges_from_the_fermi_level": {"−1.5 to 0 eV": 0.44, "−0.3 to 0 eV": 0.21, "0 to 0.3 eV": 0.18, "0 to 1.5 eV": 0.22}, "shares_at_the_fermi_level_percent": {"Sn 5p": 66, "Al 3p": 17, "Sn 5s": 2, "the rest": 16}, "states_at_the_fermi_level_per_eV_per_atom_of_its_element": {"Al 3p": 0.087, "Sn 5s": 0.009, "Sn 5p": 0.35}}, "ground_state": {"method": "r²SCAN", "program": "our DFT code", "energy_above_hull_meV_per_atom": 33, "magnetic_order": "none"}, "notes_on_the_results": {"notes": ["Within 1.5 eV of the Fermi level the density of states, per eV and atom and averaged over about 0.1 eV, is highest (0.69) at the lower end of that range. Within 1.5 eV of the Fermi level it is lowest (0.096) at +0.55 eV."]}, "run_times": {"this_property": ["Our DFT code, r²SCAN single point with density of states (6 atoms, 256 k-points, 1,568-point k-mesh for the density of states): 66 s on 4 vCPUs (Intel Xeon)."]}}